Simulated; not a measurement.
{"series": "Splitting the dimer of MH2(vinyl), in the gas", "what_changes": "the central atom, M", "about": "These values are gathered from the members' own records, and the series may have further members that aren't given here. A pair of members is compared in the methods that have both. The methods disagree on it if two put it in opposite orders, each by more than any stated margin, and it's otherwise too close to tell if one is within that margin. Signs are counted likewise. A percentage is null where the mean size is within the margin. Agreement between methods doesn't show that they're right.", "quantities": [{"quantity": "the reaction's enthalpy at 298 K, in kJ/mol", "methods_and_checks": ["Single points, in Gaussian bases, on PBE0-D3(BJ) structures, with shared vibrational and spin–orbit terms. CCSD(T) is in a triple-zeta basis, with MP2's correction to quadruple zeta. A member may never have been made. The check that follows covers only the members that are marked as within it. On 20 measured enthalpies of splitting dimers (halides of Li, Na, K, Al, Ga, In, Sn and Fe, and Al2Me6), ωB97M-V is off by a mean of 5 kJ/mol (3.1%), and passes the marks that were set beforehand."], "members": [{"member": "BH2(vinyl)", "note": "The dimer is bridged by 2 H.", "ωB97M-V": 118.0, "PBE0-D3(BJ)": 142.9, "r²SCAN-D4": 137.2, "ωB97M(2)": 120.0, "CCSD(T)": 118.1}, {"member": "AlH2(vinyl)", "note": "The dimer is bridged by 2 H.", "ωB97M-V": 128.2, "PBE0-D3(BJ)": 143.2, "r²SCAN-D4": 145.5, "ωB97M(2)": 129.9, "CCSD(T)": 133.6}, {"member": "GaH2(vinyl)", "note": "The dimer is bridged by 2 H.", "ωB97M-V": 81.5, "PBE0-D3(BJ)": 95.6, "r²SCAN-D4": 100.6, "ωB97M(2)": 87.9, "CCSD(T)": 91.7}, {"member": "InH2(vinyl)", "note": "The dimer is bridged by 2 H.", "ωB97M-V": 81.7, "PBE0-D3(BJ)": 90.2, "r²SCAN-D4": 93.3, "ωB97M(2)": 87.2, "CCSD(T)": 88.7}], "agreement": {"margin": 4.0, "all methods": {"on_each_member's_sign": {"agree": 4, "disagree": 0}, "on_each_pair's_order": {"agree": 4, "disagree": 0, "too_close_to_tell": 2}}, "PBE0-D3(BJ) against ωB97M-V": {"on_each_member's_sign": {"agree": 4, "disagree": 0}, "on_each_pair's_order": {"agree": 4, "disagree": 0, "too_close_to_tell": 2}, "mean_difference": 15.6, "mean_absolute_difference_as_percent_of_the_mean_size": 15.3, "mean_absolute_difference_in_changes_between_members_as_percent_of_their_mean_size": 28.4}, "r²SCAN-D4 against ωB97M-V": {"on_each_member's_sign": {"agree": 4, "disagree": 0}, "on_each_pair's_order": {"agree": 5, "disagree": 0, "too_close_to_tell": 1}, "mean_difference": 16.8, "mean_absolute_difference_as_percent_of_the_mean_size": 16.4, "mean_absolute_difference_in_changes_between_members_as_percent_of_their_mean_size": 13.9}, "ωB97M(2) against ωB97M-V": {"on_each_member's_sign": {"agree": 4, "disagree": 0}, "on_each_pair's_order": {"agree": 5, "disagree": 0, "too_close_to_tell": 1}, "mean_difference": 3.9, "mean_absolute_difference_as_percent_of_the_mean_size": 3.8, "mean_absolute_difference_in_changes_between_members_as_percent_of_their_mean_size": 10.0}, "CCSD(T) against ωB97M-V": {"on_each_member's_sign": {"agree": 4, "disagree": 0}, "on_each_pair's_order": {"agree": 5, "disagree": 0, "too_close_to_tell": 1}, "mean_difference": 5.68, "mean_absolute_difference_as_percent_of_the_mean_size": 5.5, "mean_absolute_difference_in_changes_between_members_as_percent_of_their_mean_size": 18.1}}}]}